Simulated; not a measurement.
{"formula": "C16H20Gd2O20S2", "space_group": "P-1", "property": "Mössbauer parameters", "of": {"nucleus": "155Gd"}, "method": {"name": "r²SCAN+rVV10", "program": "dft", "known_error": "In our tests its isomer shifts missed 17 measured ones by 0.02 mm/s on average, of a range of 0.7."}, "notes": ["The parameters are for atoms at rest. Velocities are for the γ ray of 86.5 keV. The coupling is eQVzz, for the ground level's tabulated quadrupole moment Q of +1270 mb (Stone, IAEA, INDC(NDS)-0833, 2021).", "The isomer shift is against a source in SmPd₃, from the density at the nucleus by a straight line that is fitted to the measured shifts of 17 sites. Thirteen of those sites are in closely related silicides, and none is in an oxide. In our tests on three metals, Vzz was 0.4 to 1.6 times the measured one.", "Spin–orbit coupling is left out, which can move the gradients at and beside Gd. In our tests it moved some heavy elements' by next to nothing, and Bi's in Bi₂Se₃ by over half.", "The gradients are those of the magnetic state, whose order, uneven filling of the orbitals or slight distortion can give a site a gradient or an asymmetry that the structure's symmetry forbids.", "The remaining notes are on the crystal's structure and ground state.", "The gap in r²SCAN+rVV10 is typically 20 to 30% too narrow, by our tests.", "r²SCAN+rVV10 can choose the wrong magnetic order, or give one to a crystal that really has none."], "caution": "The crystal's structure or ground state is in some doubt; see the notes after the results.", "values": {"sites": {"Gd": {"isomer_shift_mm_per_s": 0.6, "quadrupole_coupling_mm_per_s": 4.65, "Vzz_1e21_V_per_m2": 10.6, "asymmetry": 0.61, "Vzz_axis": "at 75° to its shortest bond (to O)"}}}, "structure": {"cell": {"a": 7.654, "b": 8.547, "c": 10.277, "alpha": 71.01, "beta": 87.17, "gamma": 68.71}, "sites": [["Gd", "2i", 0.1697, 0.2243, 0.1084], ["H", "2i", 0.2212, 0.2408, 0.6343], ["H", "2i", 0.2581, 0.8314, 0.4022], ["H", "2i", 0.2687, 0.3361, 0.3848], ["H", "2i", 0.2871, 0.6328, 0.2696], ["H", "2i", 0.2561, 0.5518, 0.0697], ["H", "2i", 0.3003, 0.0399, 0.4262], ["H", "2i", 0.4495, 0.3885, 0.1329], ["H", "2i", 0.4319, 0.8799, 0.9722], ["H", "2i", 0.425, 0.0525, 0.8605], ["H", "2i", 0.4685, 0.0769, 0.344], ["C", "2i", 0.0883, 0.9158, 0.0324], ["C", "2i", 0.1765, 0.417, 0.8079], ["C", "2i", 0.2081, 0.4841, 0.6593], ["C", "2i", 0.2171, 0.6524, 0.5924], ["C", "2i", 0.2292, 0.3706, 0.5832], ["C", "2i", 0.2463, 0.7041, 0.4529], ["C", "2i", 0.2552, 0.424, 0.4433], ["C", "2i", 0.2641, 0.5905, 0.3782], ["O", "2i", 0.0212, 0.8803, 0.7153], ["O", "2i", 0.0578, 0.5148, 0.8657], ["O", "2i", 0.0877, 0.7738, 0.0223], ["O", "2i", 0.2177, 0.935, 0.0887], ["O", "2i", 0.2674, 0.2555, 0.8752], ["O", "2i", 0.2936, 0.9233, 0.6023], ["O", "2i", 0.3173, 0.4224, 0.102], ["O", "2i", 0.3394, 0.0847, 0.3338], ["O", "2i", 0.3339, 0.6739, 0.8144], ["O", "2i", 0.5101, 0.0768, 0.111], ["S", "2i", 0.2175, 0.7924, 0.6879]], "relaxed_in": "r²SCAN+rVV10", "starting_structure": "a measured one from the Crystallography Open Database"}, "ground_state": {"method": "r²SCAN+rVV10", "program": "dft", "energy_above_hull_meV_per_atom": 116, "magnetic_order": "ferromagnetic", "kind_of_order_is_decided_in_this_method": false}, "notes_on_the_results": {"notes": ["No hyperfine field is given, since in our tests at Eu and Gd its contact part was 3 to 8 times the whole measured field.", "The remaining notes are on the crystal's structure and ground state.", "Its volume ends 5% smaller than in the measured structure from which it began. The calculation leaves out thermal and zero-point expansion.", "The magnetic order is undecided, since the lowest states are too close to rank with confidence."]}, "run_times": {"this_property": ["r²SCAN+rVV10 single point with electric field gradients (60 atoms, 72 k-points, spin-polarised): 3.2 min on 16 vCPUs (AMD EPYC)."]}}